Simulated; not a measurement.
{"formula": "Ba2TaN3", "space_group": "Cmce", "property": "spin–orbit splittings at the band edges", "method": {"name": "r²SCAN with spin–orbit coupling", "program": "dft", "known_error": "In our tests on 11 semiconductors with no atom heavier than tellurium, r²SCAN's split-off energies were typically 5% under the measured ones (in Carrier and Wei, arXiv:cond-mat/0403409), while its gaps are usually too narrow, and its spin splittings have had only one test against measurement (Sakano et al., arXiv:1205.3005)."}, "notes": ["The bands, and so the gap, were made self-consistent with spin–orbit coupling, with no atom moved.", "The crystal has an inversion, which with time reversal keeps every level twofold, so no band's spins are split.", "Coordinates of k are in the reciprocal axes of the conventional cell.", "The remaining notes are on the crystal's structure and ground state.", "One of its competing phases is an azide, and r²SCAN makes azides too stable beside N₂. So an azide can seem stable though the real one would release energy by giving off N₂.", "The gap in r²SCAN is typically 20 to 30% too narrow, by our tests."], "values": {"r²SCAN_gap_without_the_coupling_eV": 2.28, "r²SCAN_gap_with_the_coupling_eV": 2.29, "valence_top_at": "Γ", "conduction_bottom_at": "zone-boundary point k = (0, 1, 0)", "valence_spin_splitting_meV": 0, "valence_spin_splitting_coefficient_α_eV_Å": 0, "conduction_spin_splitting_meV": 0, "conduction_spin_splitting_coefficient_α_eV_Å": 0}, "structure": {"cell": {"a": 6.17, "b": 11.915, "c": 13.298}, "sites": [["Ba", "8f", 0, 0.0541, 0.1401], ["Ba", "8f", 0, 0.1346, 0.5777], ["Ta", "8f", 0, 0.2474, 0.3351], ["N", "8e", 0.25, 0.2846, 0.25], ["N", "8f", 0, 0.0909, 0.3701], ["N", "8f", 0, 0.1579, 0.9514]], "relaxed_in": "r²SCAN", "starting_structure": "a guess, made by putting other elements into another crystal's structure, and relaxing or resizing it with learned potentials"}, "ground_state": {"method": "r²SCAN", "program": "dft", "energy_above_hull_meV_per_atom": 0, "magnetic_order": "none"}, "notes_on_the_results": {"notes": ["Without the coupling, neither edge is a threefold level that lies clear of the other bands, so no split-off energy is given."]}, "run_times": {"this_property": ["r²SCAN+SOC single point with band energies (24 atoms, 24 k-points, with a search for the band edges over many further k-points): 26 s on 16 vCPUs (AMD EPYC)."]}}